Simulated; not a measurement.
{"formula": "Ca5P8", "space_group": "C2/m", "property": "surface energy and band edges", "of": {"face": "(1 0 -1)", "termination": "P, with P at 0.44 Å and Ca5P4 at 0.65 Å beneath it as cut"}, "method": {"name": "r²SCAN on a slab, with HSE06 for the band edges that are marked so", "program": "dft", "known_error": "In our tests on ten faces, ionisation energies were on average 0.4 eV off in HSE06 and 0.8 in r²SCAN, and up to 1.1 and 1.7 too low (MgO), and seven faces' affinities 0.3 and 0.4 eV off on average, and up to 0.9 and 1.2; the surface energy is untested."}, "notes": ["The band edges are the crystal's own, and leave out the face's states in the gap.", "The cut breaks 9.9 Ca–P (2.89 to 3.12 Å) and 2.0 P–P (2.15 Å) bonds per nm², for the two new faces together.", "The slab is bare and stoichiometric. A learned potential (PET-OMat) chose its cut and starting positions, from which r²SCAN relaxed it, with its middle held. A reconstruction may have been missed.", "The remaining notes are on the crystal's structure and ground state.", "The gap in r²SCAN is typically 20 to 30% too narrow, by our tests."], "structure": {"cell": {"a": 6.911, "b": 11.901, "c": 7.487, "beta": 108.2}, "sites": [["Ca", "2a", 0, 0, 0], ["Ca", "4g", 0, 0.325, 0], ["Ca", "4h", 0, 0.1654, 0.5], ["P", "4i", 0.2784, 0, 0.7422], ["P", "4i", 0.4475, 0, 0.3366], ["P", "8j", 0.2315, 0.3476, 0.7401]], "relaxed_in": "r²SCAN", "starting_structure": "a calculated one from the Materials Project", "slab": {"atoms": 78, "thickness_A": 17.4, "surface_cell": {"a": 8.46, "b": 11.9, "gamma": 90.0}}}, "values": {"surface_energy_J_per_m2": 0.66, "ionisation_energy_eV": 4.45, "electron_affinity_eV": 3.04, "ionisation_energy_hse06_eV": 4.72, "electron_affinity_hse06_eV": 2.84, "gap_at_face_eV": 1.08, "empty_surface_states_below_conduction_bottom_eV": 0.34, "tensile_surface_stress_averaged_over_directions_N_per_m": 0.6, "outer_atoms_move_out_from_slab_middle_A": {"P": -0.63}}, "ground_state": {"method": "r²SCAN", "program": "dft", "energy_above_hull_meV_per_atom": 0, "magnetic_order": "none"}, "run_times": {"this_property": ["The learned potential PET-OMat, first guess at the structure, which DFT may not use (13 atoms): 8 s on 4 vCPUs (AMD EPYC).", "The learned potential PET-OMat, screening and relaxations of candidate slabs, 3 runs (at most 128 atoms): from 35 s (1 face) to 7.2 min (15 faces) on 16 vCPUs, summing to 10 min.", "r²SCAN relaxation in a fixed cell, 5 runs (cell with vacuum): from 18 s (39 atoms, 9 k-points, 4 steps) to 59 s (78 atoms, 6 k-points, 5 steps) on 16 vCPUs (AMD EPYC), summing to 3.3 min.", "r²SCAN relaxation in a fixed cell (52 atoms, 4 k-points, cell with vacuum, 8 steps): 4 s on one H100 GPU.", "r²SCAN single point, 2 runs (52 atoms, cell with vacuum): 3 s (9 k-points) and 3 s (12 k-points) on one H100 GPU.", "r²SCAN single point, 5 runs: from 12 s (13 atoms, 144 k-points) to 27 s (13 atoms, 108 k-points) on 4 vCPUs, summing to 1.7 min.", "r²SCAN single point, 5 runs (cell with vacuum): from 18 s (52 atoms, 4 k-points) to 46 s (78 atoms, 9 k-points) on 16 vCPUs (AMD EPYC), summing to 2.4 min.", "r²SCAN single point with band energies, 3 runs (cell with vacuum): from 37 s (39 atoms, 9 k-points, bands at 20 k-points) to 99 s (78 atoms, 12 k-points, bands at 14 k-points) on 16 vCPUs (AMD EPYC), summing to 3.6 min.", "r²SCAN single point with band energies, 2 runs (13 atoms, bands at 1 k-point): 9 s (3×3×3 k-mesh) and 14 s (63 k-points) on 4 vCPUs (AMD EPYC).", "HSE06 single point with band energies (13 atoms, 63 k-points, bands at 5 k-points): 35 s on 16 vCPUs (AMD EPYC).", "HSE06 single point, 3 runs (4 k-points, cell with vacuum): from 2.5 min (26 atoms) to 81 min (52 atoms) on 16 vCPUs (AMD EPYC), summing to 2.4 h.", "Together these used 43 vCPU-hours and 10 s of an H100.", "These runs were for 3 cuts of its faces together."]}}